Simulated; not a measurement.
{"formula": "MoCr3N", "space_group": "Pm-3m", "property": "orbital make-up of the electronic states", "method": {"name": "r²SCAN, with Löwdin's projections of the states", "program": "our DFT code", "known_error": "In our tests on 61 crystals, our DFT code and VASP agreed within 0.05 eV on a centre and 1 point on a share nine times in ten, but another choice of orbitals often changes a share by 10 to 60% of itself, and typically moves a centre by 0.1 eV, or by 0.3 for an early metal's d and 0.7 for a metal's p."}, "notes": ["Our DFT code projects the states on free atoms' orbitals, made orthogonal by Löwdin's method, and our own script averages over energy, so counts and shares are approximate.", "A shell's centre is the mean energy of the middle 80% of its filled states, over all its element's atoms, and its marks are the means around their 10% and 90% points. Its count includes its share of the bonds, so a formally empty shell has one too.", "What a shell has below the lowest energy that is counted, as in the 2s bands of N, O and F, is left out, so its count can be short.", "Energies are from the Fermi level, and states are counted down to −12 eV. A shell may have gaps between its marks, so its centre is a mean and needn't be a level. Weight in a distant band can pull a mark far out, and the centre too.", "Densities of states are of both spins, and are converged to about 5%, except beside narrow peaks and in dips. Those at the Fermi level are averaged over about 0.1 eV, so beside a steep edge they take in its tail.", "The rest of the states lies in shells that aren't named, such as most elements' outer s, or in no orbital, as between the atoms. Most metals' empty p shells aren't projected on, so their neighbours' counts and shares take in part of that weight.", "The remaining notes are on the crystal's structure and ground state.", "r²SCAN can give a metal moments that are too large, or that the real one lacks, and can choose the wrong order."], "values": {"filled_shells": {"Mo 4d": {"electrons_per_atom": 5.3, "centre_eV": -2.26, "lower_mark_eV": -4.0, "upper_mark_eV": -0.5}, "Cr 3d": {"electrons_per_atom": 4.9, "centre_eV": -2.29, "lower_mark_eV": -5.5, "upper_mark_eV": -0.6}, "N 2p": {"electrons_per_atom": 4.1, "centre_eV": -6.63, "lower_mark_eV": -7.9, "upper_mark_eV": -4.0}}, "states_at_the_fermi_level_per_eV_per_atom": 0.48, "mean_states_per_eV_per_atom_in_ranges_from_the_fermi_level": {"−1.5 to 0 eV": 0.96, "−0.3 to 0 eV": 0.81, "0 to 0.3 eV": 0.61, "0 to 1.5 eV": 0.96}, "shares_at_the_fermi_level_percent": {"Cr 3d": 63, "Mo 4d": 27, "N 2p": 3, "the rest": 8}, "states_at_the_fermi_level_per_eV_per_atom_of_its_element": {"Mo 4d": 0.64, "Cr 3d": 0.5, "N 2p": 0.063}}, "structure": {"cell": {"a": 3.872}, "sites": [["Mo", "1a", 0, 0, 0], ["Cr", "3c", 0, 0.5, 0.5], ["N", "1b", 0.5, 0.5, 0.5]], "relaxed_in": "r²SCAN", "starting_structure": "a calculated one from the Alexandria database"}, "ground_state": {"method": "r²SCAN", "program": "our DFT code", "energy_above_hull_meV_per_atom": 319, "magnetic_order": "antiferromagnetic"}, "notes_on_the_results": {"notes": ["Within 1.5 eV of the Fermi level the density of states, per eV and atom and averaged over about 0.1 eV, is highest (1.41) at +0.75 eV. It stays above half of that from +0.28 to +1.38 eV. Within 1.5 eV of the Fermi level it is lowest (0.48) at the Fermi level."]}, "run_times": {"this_property": ["Our DFT code, r²SCAN single point with density of states (10 atoms, 8×8×8 k-mesh, 15×15×15 k-mesh for the density of states, spin-polarised): 63 s on 16 vCPUs (AMD EPYC)."]}}